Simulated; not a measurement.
{"property": "binding of a point defect to a dislocation", "host": "GaAs", "host_structure": "zinc-blende", "dislocation": "Frank partial of vacancy type", "burgers_vector": "1/3⟨111⟩, 3.27 Å long", "line": "⟨110⟩", "fault_plane": "{111}", "core": "As core", "form": "a bonding that the learned potential proposed, split or spread over 10 Å", "defect": "Cd in place of Ga", "series": ["Substitutes for Ga, and its vacancy, at the Frank partial of vacancy type (As core) in GaAs, by defect", "Cd in place of Ga at the dislocations of GaAs, by dislocation"], "definition": "The defect's energy in the perfect crystal less that at its best place found at the core, each over the same cell without it, so that a positive value means attraction. The defect is defined by the atoms added and removed, and may take any shape. The main value has the Fermi level 58% of the way up each method's own gap, which is about as near to the middle as the clean cores stay neutral in both r²SCAN and HSE06, and on each side the charge that HSE06 makes stable there, among those found. The cores' own bands keep their filling.", "cell": "A periodic cell of 616 atoms, 16.0 Å long along the line, has two straight dislocations of opposite sign, joined by a ribbon of intrinsic stacking fault. Each lies 18 Å from the nearest other, and the cell was strained to cancel its mean stress, except along the line. The two cores are chemically unlike, and can carry opposite charges, which shifts each one's electrostatic potential. One dislocation takes the defect.", "method": "Plane-wave PAW DFT in our DFT code, at 0 K, with no vibrations or spin–orbit coupling. Every run has a cutoff of 330 eV (the middle of its fade, and below the program's default for many elements), with our DFT code's larger frozen core for As, and Gaussian smearing of 0.01 eV. r²SCAN relaxed the structures, at its own lattice. The values in HSE06 and a dielectric-dependent r²SCAN hybrid (8.6% exact exchange, which is 1/ε∞ in r²SCAN) are single points on those. Each supercell's energy follows our DFT code's search for lower electronic states, magnetic ones included. The reference is a perfect supercell of 576 atoms with the same length along the line. Forces are under 0.02 eV/Å, at the k-point (¼, ¼, ¼). Charged cells have Kumagai and Oba's correction, with r²SCAN's static permittivity (a mean of 13.7), and the two cells are aligned by the potential at the atoms farthest from the cores. A charge counts only where our own test finds its carriers bound to the defect, and not spread through the cell or along a core. A carrier that only a hybrid's own relaxation would trap is missed.", "search": "At the core the learned potential PET-MAD made 63 relaxations, from unlike sites and from random leaps. At each charge of the main search another learned potential relaxed 43 starts. DFT relaxed 35 structures: the lowest of those and some sites picked for their strain or bonding, and at other charges its own lowest and some with a bond opened, and some in or beside the form in which the clean core traps a pair of carriers. The perfect crystal was searched likewise, with 4 in DFT.", "known_errors": "This kind of calculation missed its small check against measurements. In Si, r²SCAN binds neutral O 44% and neutral B 90% more strongly than measured, and neutral Au 53% more weakly, though measurements average over sites. A weaker check of sites, mostly against images of nitride alloys, passed with 9 of 10: in eight cases in GaN, AlN and diamond (four from one experiment) r²SCAN puts the solute on the observed side of the core, as its size alone would, and in GaN it picks the dislocation that gathers more Al, but not the one that gathers more Mg. Binding energies in other hosts, and the charge levels, are unchecked. In 15 repeats, a cell with 1.8 times the atoms changed r²SCAN's binding by 0.025 eV (3%) on average, and by up to 0.08 eV (20%) for a charged dopant in GaAs. In 5, a longer line changed it by 0.016 eV (1%) on average. In 29 random cases, two searches from different seeds, one twice as wide and neither with exchanges of atoms, gave main values within 0.05 eV in 25. For a vacancy and an interstitial in SiC they differed by 0.6 and 0.7 eV (19 and 66%). In 6 cases the energy at some charge differed by over 0.1 eV, so the other charges and the levels are less sure. On 67 bindings in 14 semiconductors, r²SCAN in VASP differed by 0.024 eV (2%) on average, and at most by 0.18 eV (43%), for Cu in InP. That leaves out five in which VASP ended in another spin state, and those in which it gave no value. In 58 tests of r²SCAN, PBEsol and RPBE on small cells, these settings gave forces within 0.5% of those at 600 eV with the default cores.", "doubts": ["A charged defect's binding here includes the electrostatic potential of a charged line, which depends on the distance to the other core, and in a real crystal on its screening.", "Some of these results are doubtful; see the notes after them."], "charge": {"at_the_core": 1, "in_the_perfect_crystal": -1}, "binding_energy_eV": {"r²SCAN": 1.04, "HSE06": 1.07, "dielectric-dependent r²SCAN hybrid": 1.01}, "agreement": "All find attraction. They span 0.06 eV, or 6% of their mean size.", "by_charge": {"+3": {"r²SCAN at the core": "leaves holes in a band", "r²SCAN in the perfect crystal": "not calculated"}, "+1": {"r²SCAN at the core": "4 As at 2.66–2.69 Å, 0.0 μB", "r²SCAN in the perfect crystal": "leaves holes in a band"}, "0": {"r²SCAN at the core": "4 As at 2.67–2.69 Å, 1.0 μB", "r²SCAN in the perfect crystal": "leaves holes in a band"}, "−1": {"r²SCAN at the core": "4 As at 2.68 Å, 0.0 μB", "r²SCAN in the perfect crystal": "4 As at 2.58 Å, 0.0 μB", "binding_eV": {"r²SCAN": 0.93, "HSE06": 0.94}}}, "charge_levels": {"about": "Transitions between the charges that count, in eV above the perfect crystal's valence edge, so with no shallow, hydrogen-like ones. HSE06 has only the charges that r²SCAN makes stable, or nearly so, in or near its gap, at the core or in the crystal. The core's are given only within the window in which the clean core stays neutral, as judged by the clean array's bands and by opening or forming a bond to trap two carriers, with like trials of one. Here it's narrowed by a deeper trap, which separate runs found by relaxing a guest's charged form without the guest.", "r²SCAN": {"crystal's_gap": 0.96, "in_the_perfect_crystal": "none found", "window": [0.5, 0.77], "at_the_core": {"+1/−1": 0.61}, "binding_eV_with_the_Fermi_level_at_the_window's_ends": [1.15, 0.93]}, "HSE06": {"crystal's_gap": 1.36, "in_the_perfect_crystal": "none found", "window": [0.74, 1.06], "at_the_core": {"+1/−1": 0.85}, "binding_eV_with_the_Fermi_level_at_the_window's_ends": [1.17, 0.94]}}, "by_place": {"about": "r²SCAN's binding at each unlike place that it relaxed, with the charge −1 there and in the perfect crystal.", "columns": ["x from the core's middle (Å)", "y", "the clean site's volume (% over the crystal's)", "nearest atoms", "binding (eV)"], "rows": [[-3.0, -2.4, 16.5, "4 As at 2.68 Å", 0.93], [-3.2, -2.6, 11.2, "4 As at 2.62–2.71 Å", 0.62], [-0.7, 0.8, 2.6, "4 As at 2.59–2.74 Å", 0.58], [-0.8, 1.4, 2.6, "5 As at 2.58–3.19 Å", 0.51], [-0.6, 0.7, 2.6, "4 As at 2.56–2.75 Å", 0.36], [10.6, 9.1, -0.2, "4 As at 2.57–2.58 Å", 0.02, "between the dislocations"], [3.2, -0.8, -5.8, "4 As + 1 Ga at 2.60–3.19 Å", -0.23], [-0.7, 1.1, 2.6, "5 As at 2.66–2.91 Å", -0.42]]}, "structures_in_r²SCAN": {"about": "Of the main states. Atoms are given in Å from the guest, with z along the line, and at the core y normal to {111}. The crystal's nearest neighbours are 2.45 Å apart. A Löwdin charge depends on its basis, and suits only a comparison of the two places.", "clean_core": {"period_ang": 8.02, "in_8.02_ang_of_line": {"rings_of_3_4_5_or_7_atoms": {"5": 7, "7": 7}, "atoms_without_their_four_usual_neighbours": {"As bonded to 1 As and 2 Ga": 1, "As bonded to 1 As and 3 Ga": 5, "As bonded to 3 Ga": 1}}, "shortest_and_longest_bonds_ang": {"Ga–As": [2.4, 2.64], "As–As": [2.52, 2.53]}, "least_and_greatest_bond_angle_deg": [88, 135]}, "at_the_core": {"ang_from_the_core's_middle": 3.9, "side": "away from the extra half-plane (stretched)", "clean_site's_Voronoi_volume_percent_over_the_crystal's": 16.5, "clean_site's_neighbours": {"As": 4}, "electron's_potential_energy_at_the_clean_site_over_the_far_atoms'_eV": -0.32, "nearest_atoms": "4 As at 2.66–2.69 Å", "ang_off_its_site": 0.14, "host_atoms_that_moved_over_0.3_bonds": 4, "Lowdin_charge_e": 1.25, "moment_added_to_the_cell_muB": 0.0, "charge_correction_eV": 0.03, "atoms": ["Cd 0.00 0.00 0.00", "As -1.29 -1.04 2.09", "As 2.04 -1.58 -0.71", "As -1.51 -1.01 -1.96", "As 0.21 2.68 0.01", "Ga -0.18 -0.27 -3.85", "Ga -1.03 3.31 1.99", "Ga -1.04 3.33 -2.00", "As 1.96 -1.59 -3.22", "Ga -3.59 -0.05 2.05", "Ga -0.22 -0.30 4.15", "Ga -3.72 -0.03 -2.02", "Ga -1.57 -3.50 -1.97", "Ga -1.52 -3.51 2.05", "Ga 1.90 -3.96 -0.06", "Ga 4.30 -0.96 0.05"]}, "in_the_perfect_crystal": {"nearest_atoms": "4 As at 2.58 Å", "ang_off_its_site": 0.0, "host_atoms_that_moved_over_0.3_bonds": 0, "Lowdin_charge_e": 1.29, "moment_added_to_the_cell_muB": 0.0, "charge_correction_eV": 0.06, "atoms": ["Cd 0.00 0.00 0.00", "As 1.22 -0.86 2.10", "As 1.22 -0.86 -2.10", "As 0.00 2.58 0.00", "As -2.43 -0.86 0.00", "Ga 0.03 -0.02 4.02", "Ga 0.03 -0.02 -4.02", "Ga -3.50 -0.02 -2.00", "Ga -3.50 -0.02 2.00", "Ga -1.15 3.31 2.00", "Ga -1.15 3.31 -2.00", "Ga 2.31 3.31 0.00", "Ga -2.35 -3.28 0.00", "Ga 3.48 -0.02 2.03", "Ga 3.48 -0.02 -2.03", "Ga 1.18 -3.28 2.03", "Ga 1.18 -3.28 -2.03"]}}, "notes_on_the_results": {"doubts": ["With the guest replaced by Ga again, the dislocation relaxed up to 0.13 eV below the clean cell in r²SCAN. In every method such a fall is taken off the binding of each state whose core has changed in that way, which for the main one is 0.13 eV in r²SCAN, 0.16 eV in HSE06 and 0.14 eV in the dielectric-dependent r²SCAN hybrid. A state that is only about halfway there is unsure by the whole fall, and a level includes any difference between its two charges' falls.", "Atoms over two bonds from the defect moved by up to 1.2 Å, so the core has shifted or been rebuilt, and the value holds for one defect in each 16 Å of line."]}, "run_times": ["r²SCAN relaxation of the host alone in the dipole's cell, with a search for lower electronic states, in our DFT code (616 atoms): 56 s on one H200.", "a search of a defect's sites and shapes, with the learned potential PET-MAD, 2 runs (576 to 616 atoms): 208 to 261 s each on 16 vCPUs (AMD EPYC, AMD EPYC 9755).", "r²SCAN relaxation of the defect in the dipole's cell, with a search for lower electronic states, in our DFT code, 35 runs (616 atoms): 54 to 158 s each on one H100.", "relaxations with a learned potential, and not DFT, 7 runs (576 to 616 atoms): 4 to 13 s each on one shared H100.", "r²SCAN relaxation of the host after the guest has left, in the dipole's cell, with a search for lower electronic states, in our DFT code, 4 runs (616 atoms): 60 to 74 s each on one H100.", "HSE06 single point of the defect in the dipole's cell, with a search for lower electronic states, in our DFT code, 3 runs (616 atoms): 115 to 137 s each on one H100.", "HSE06 single point of the host alone in the dipole's cell, with a search for lower electronic states, in our DFT code (616 atoms): 108 s on one H200.", "HSE06 single point of the host after the guest has left, in the dipole's cell, with a search for lower electronic states, in our DFT code (616 atoms): 121 s on one H100.", "r²SCAN relaxation of carriers that the clean core traps, in the dipole's cell, with a search for lower electronic states, in our DFT code, 2 runs (616 atoms): 76 to 83 s each on one H200.", "HSE06 single point of carriers that the clean core traps, in the dipole's cell, with a search for lower electronic states, in our DFT code (616 atoms): 102 s on one H200.", "r²SCAN relaxation of carriers that the clean core traps, in the dipole's cell, with a search for lower electronic states, in our DFT code, 6 runs (616 atoms): 65 to 167 s each on one H100.", "HSE06 single point of carriers that the clean core traps, in the dipole's cell, with a search for lower electronic states, in our DFT code, 2 runs (616 atoms): 119 to 142 s each on one H100.", "dielectric-dependent r²SCAN hybrid single point of the defect in the dipole's cell, with a search for lower electronic states, in our DFT code (616 atoms): 148 s on one H100.", "dielectric-dependent r²SCAN hybrid single point of the host alone in the dipole's cell, with a search for lower electronic states, in our DFT code (616 atoms): 134 s on one H200.", "dielectric-dependent r²SCAN hybrid single point of the host after the guest has left, in the dipole's cell, with a search for lower electronic states, in our DFT code (616 atoms): 153 s on one H100.", "r²SCAN relaxation of the host alone in the perfect supercell, with a search for lower electronic states, in our DFT code (576 atoms): 41 s on one H100.", "r²SCAN relaxation of the defect in the perfect supercell, with a search for lower electronic states, in our DFT code, 4 runs (576 atoms): 44 to 88 s each on one H100.", "HSE06 single point of the defect in the perfect supercell, with a search for lower electronic states, in our DFT code (576 atoms): 101 s on one H100.", "HSE06 single point of the host alone in the perfect supercell, with a search for lower electronic states, in our DFT code (576 atoms): 87 s on one H200.", "dielectric-dependent r²SCAN hybrid single point of the defect in the perfect supercell, with a search for lower electronic states, in our DFT code (576 atoms): 128 s on one H100.", "dielectric-dependent r²SCAN hybrid single point of the host alone in the perfect supercell, with a search for lower electronic states, in our DFT code (576 atoms): 114 s on one H200."]}